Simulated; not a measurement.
{"formula": "VIrGe", "space_group": "F-43m", "property": "Raman spectrum", "method": {"name": "harmonic modes at Γ, from force constants, Born charges and Raman tensors by perturbation theory in r²SCAN, with Placzek's formula for a powder's areas at 532 nm and 300 K, off resonance", "program": "The DFT code, with our own scripts for the modes, their symmetries and their areas", "known_error": "In our tests on 40 insulators, half of 110 measured Raman lines were met within 1.4%, and nine in ten within 7%; the line of largest area was the one that is measured strongest in 8 of 10 crystals (whose spectra we took from memory), and no efficiency was set against a measured one."}, "notes": ["Strongest means of largest area. Widths aren't calculated, and a narrow line may stand taller.", "Only a few kinds of bond are examined in naming a mode's motion, so it may also stretch others.", "Stability away from Γ wasn't calculated.", "The values leave out spin–orbit coupling.", "The remaining notes are on the crystal's structure and ground state.", "In an intermetallic compound, boride, carbide or silicide of a transition metal, the gap in r²SCAN can be too wide as well as too narrow."], "caution": "Some of these results are doubtful; see the notes after them.", "values": {"lines_allowed_by_symmetry": 2, "strongest_line_cm-1": 219, "strongest_line_percent_of_area": 52, "strongest_line_efficiency_1e-9_per_cm_per_sr": 8000, "total_efficiency_1e-9_per_cm_per_sr": 15000, "lines": [{"frequency_cm-1": 219, "symmetry": "T2", "area_percent_of_strongest": 100, "kinetic_energy_and_motion": "Ge 75%; stretches Ir–Ge"}, {"frequency_cm-1": 235, "symmetry": "T2", "area_percent_of_strongest": 91, "kinetic_energy_and_motion": "V 71%, Ir 27%"}], "optical_modes_by_where_symmetry_allows_them": {"Raman and infrared": "2T2"}, "mean_electronic_permittivity": 25.39}, "structure": {"cell": {"a": 5.797}, "sites": [["V", "4a", 0, 0, 0], ["Ir", "4c", 0.25, 0.25, 0.25], ["Ge", "4b", 0.5, 0.5, 0.5]], "relaxed_in": "r²SCAN", "starting_structure": "a calculated one from the Alexandria database"}, "ground_state": {"method": "r²SCAN", "program": "dft", "energy_above_hull_meV_per_atom": 0, "magnetic_order": "none"}, "notes_on_the_results": {"notes": ["The line at 235 cm⁻¹ is 91% as strong as the strongest, so a small error could make them change places.", "With a least direct gap of only 1.35 eV in r²SCAN, the Raman strengths are rough, and in our test a gap of 1.2 eV gave ZnO the wrong strongest line. They grow fast as a gap narrows, so any error in the gap shows in them, and a laser of 2.33 eV that is near the real gap, or above it, gives other strengths, by resonance.", "Polar modes are given at their transverse frequencies, with only the Raman area that is scattered within about 15 cm⁻¹ of those. Their longitudinal and oblique waves scatter at other frequencies, up to 290 cm⁻¹, and are left out of the lines, the total and the shares."]}, "run_times": {"this_property": ["r²SCAN DFPT Γ-point phonons, permittivity and Born charges with their ground state (3 atoms, 432 k-points, further k-points of its own for the field's response): 16 s on 4 vCPUs (AMD EPYC).", "r²SCAN DFPT Raman tensors and χ⁽²⁾ with their ground state (3 atoms, 6×6×6 k-mesh, 10×10×10 k-mesh for the density and further k-points of its own for the field's response): 25 s on 16 vCPUs (AMD EPYC).", "Together these used 7.7 vCPU-minutes."]}}